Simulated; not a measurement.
{"formula": "La3Cu3Ga2", "space_group": "Cmcm", "property": "plasma frequency and Fermi velocity", "method": {"name": "r²SCAN", "program": "The DFT code and BoltzTraP2 26.3.1", "known_error": "In our tests on 28 metals, its plasma frequencies missed the measured ones by 13% in the median and were mostly too high, most of all in the magnets Fe and FeSn, at 1.7 and 2.6 times the measured."}, "notes": ["BoltzTraP2 interpolated the bands from 707 irreducible k-points. The sums over the Fermi surface are at 300 K, without spin–orbit coupling. The plasma frequency is Drude's, unscreened. All electrons are taken to have one mean free path λ, which isn't calculated. Correlations that make electrons heavier are left out."], "structure": {"cell": {"a": 4.496, "b": 10.74, "c": 14.85}, "sites": [["La", "4c", 0, 0.0905, 0.25], ["La", "8f", 0, 0.3944, 0.0987], ["Cu", "4c", 0, 0.7964, 0.25], ["Cu", "8f", 0, 0.1107, 0.0411], ["Ga", "8f", 0, 0.3064, 0.6008]], "relaxed_in": "r²SCAN", "starting_structure": "a calculated one from the Alexandria database"}, "values": {"plasma_frequency_eV": 2.52, "rms_fermi_velocity_1e5_m_per_s": 2.35, "resistivity_times_mean_free_path_1e-16_ohm_m2": 19.9, "lowest_plasma_frequency_eV": 2.29, "highest_plasma_frequency_eV": 2.78, "resistivity_times_mean_free_path_along_best_axis_1e-16_ohm_m2": 16.2, "resistivity_times_mean_free_path_along_worst_axis_1e-16_ohm_m2": 22.8}, "ground_state": {"method": "r²SCAN", "program": "dft", "energy_above_hull_meV_per_atom": 46, "magnetic_order": "none"}, "notes_on_the_results": {"notes": ["The plasma frequency is 2.78 eV along a, 2.46 along c and 2.29 along b, with a root mean square of 2.52. On their own k-mesh, these sums have 0.98 states per eV and atom at the Fermi level.", "The resistivity times λ is 16.2 × 10⁻¹⁶ Ω m² along a, 22.0 along c and 22.8 along b, with a harmonic mean of 19.9."]}, "run_times": {"this_property": ["r²SCAN single point with band energies, 7 runs (16 atoms, 180 k-points): from 14 s (bands at 60 k-points) to 2.2 min (bands at 320 k-points) on 16 vCPUs, summing to 7.5 min.", "BoltzTraP2, band interpolation and Boltzmann transport, 4 runs (16 atoms, 9 bands): from 2 s (60 irreducible k-points) to 8 s (707 irreducible k-points) on 4 vCPUs (AMD EPYC), summing to 17 s.", "Together these used 2.0 vCPU-hours."]}}